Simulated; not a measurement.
{"pair": "C–Cs", "atomic_numbers": [6, 55], "series": ["Short-range repulsion between C and another atom", "Short-range repulsion between Cs and another atom"], "about": "The energy of two neutral atoms as they're pushed together, over that of the separate atoms in the same method. It sets how an ion scatters and slows in plasma etching, sputtering and implantation. Each value is that of the lowest electronic state found with the nuclei at rest. A real collision can be too fast to stay in that state, and can eject electrons, and in a solid the neighbours change the last few eV.", "method": "All-electron calculations in PySCF, spin-unrestricted, with scalar relativity (spin-free X2C), Gaussian nuclei, density fitting and no spin–orbit coupling. The basis is Dyall's uncontracted all-electron triple-zeta one, to which we added even-tempered diffuse functions, and d and f functions in its gaps. It has no counterpoise correction. Of the functionals, r²SCAN is the main one, and only ωB97M-V has a term for dispersion.", "search": "At each distance r²SCAN searched the spins and the numbers of filled σ, π, δ and φ orbitals, in the like double-zeta basis, with real orbitals and the symmetry C2v. It moved one electron at a time, tried the neighbouring distances' configurations and orbitals, and tried opposite spins on the two atoms. The other methods ranked up to twelve of its configurations within 2 eV of its lowest, in that basis. Its own lowest few and each of theirs were then run in the triple-zeta basis, where each method gives its lowest. They all start from r²SCAN's orbitals, so they can miss a state that it puts higher or lacks, as where Hartree–Fock would part the two spins further, or slide into another of the same symmetry. No solution's stability was tested, so one may be a saddle point, and too high. For each free atom, up to eight within 2 eV were run in every method. A d-block atom was also run from every high-spin filling of its s and d orbitals, and of their hybrids. Under about 100 eV, Hartree–Fock then made a like search of its own for the pair, and gives the lower of its two results. MP2 and CCSD(T) weren't run on that search's states.", "correlated_methods": "CCSD(T) is unrestricted MP2 in the triple-zeta basis, plus the difference between CCSD(T) and MP2 in the double-zeta one, without its highest empty orbitals. For the pair it's the lowest over the configurations that are lowest in r²SCAN, ωB97M-V or MP2. A run with an amplitude over 0.6 has broken down, and isn't counted, for the pair or for an atom. CCSD(T) also needs the same Hartree–Fock determinant in both bases. So under 100 eV it isn't given where a jump in the difference between their MP2 correlation energies suggests otherwise, as at about 0.2% of points. MP2 and CCSD(T) correlate the outer 33 of the 61 electrons, and are given only at distances where a gap still lies between those and the rest. In MP2 tests of four heavy pairs that freeze shallow shells, that raised the repulsion by up to 4% at 20 to 110 eV, and by up to 16% at a few eV.", "formulas": "ZBL, Kr–C and Molière aren't calculations of this pair. They're the general screened Coulomb formulas that simulators of sputtering and implantation use, with the last two on Firsov's screening length, as in SDTrimSP's manual (Mutzke et al., report IPP 2019-02).", "numerical_checks": "A sample of 89 pairs was searched again, about twice as widely. Atoms with open d shells are the hardest to search, and there is one such atom in 39 of those pairs, and two in 14. Of the sample's 1845 distances, the second search was over 0.05 eV lower at 5 (at worst by 0.08 eV, for Mg–La at 2.2 Å, or 4% of its energy of 2.11 eV), and the first at 4 (at worst by 0.12 eV, for Br–Zr at 2 Å, or 7.1% of its energy of -1.67 eV). At 24 test geometries of 12 pairs, a much finer grid, exact integrals on the same density, and dropping fewer nearly dependent functions each moved r²SCAN's repulsion by at most 0.004 eV, and at most 0.7%.", "lab_check": "This sort of pair hasn't been checked against measurements, which we have only for pairs of noble gases. Pairs of noble gases missed our check against 26 curves of 14 pairs, which were fitted to the scattering of fast beams between 1954 and 1974, and mostly come from one review (Leonas, Sov. Phys. Usp. 15, 266 (1973)). At the middles of those curves, from 0.4 to 78 eV, r²SCAN's closest approach is off by a mean 5.4% (the mark was 5%, the signed mean is +3.7% and the worst 13%), CCSD(T)'s by 5.4% and the ZBL formula's by 9.7%. In its changes between pairs, of a mean 0.61 Å, r²SCAN is off by 21% (the mark was a third), with the right sign in 219 of the 222 over 0.1 Å.", "free_atoms_in_r²SCAN": {"C": {"spin": 2, "highest_filled_level_eV": -6.57}, "Cs": {"spin": 1, "highest_filled_level_eV": -2.32}}, "energies_eV": [{"distance_Å": 0.15, "r²SCAN": 10719.1, "LDA": 10705.4, "PBE0": 10716.8, "ωB97M-V": 10719.9, "Hartree–Fock": 10733.4, "MP2": 10723.5, "CCSD(T)": 10724.9, "ZBL": 10862.4, "Kr–C": 10523.1, "Molière": 10104.1}, {"distance_Å": 0.2, "r²SCAN": 6190.8, "LDA": 6179.2, "PBE0": 6189.3, "ωB97M-V": 6191.8, "Hartree–Fock": 6203.7, "MP2": 6195.0, "CCSD(T)": 6196.2, "ZBL": 6224.8, "Kr–C": 6036.6, "Molière": 5852.1}, {"distance_Å": 0.25, "r²SCAN": 3832.4, "LDA": 3822.6, "PBE0": 3831.4, "ωB97M-V": 3833.2, "Hartree–Fock": 3843.4, "MP2": 3835.1, "CCSD(T)": 3836.2, "ZBL": 3875.1, "Kr–C": 3778.7, "Molière": 3735.2}, {"distance_Å": 0.3, "r²SCAN": 2526.6, "LDA": 2517.6, "PBE0": 2526.0, "ωB97M-V": 2527.6, "Hartree–Fock": 2537.4, "MP2": 2528.8, "CCSD(T)": 2530.0, "ZBL": 2550.7, "Kr–C": 2502.5, "Molière": 2545.2}, {"distance_Å": 0.35, "r²SCAN": 1761.9, "LDA": 1753.3, "PBE0": 1761.6, "ωB97M-V": 1763.2, "Hartree–Fock": 1773.2, "MP2": 1764.4, "CCSD(T)": 1765.6, "ZBL": 1749.7, "Kr–C": 1724.7, "Molière": 1815.7}, {"distance_Å": 0.4, "r²SCAN": 1278.0, "LDA": 1269.8, "PBE0": 1277.8, "ωB97M-V": 1279.5, "Hartree–Fock": 1289.8, "MP2": 1280.9, "CCSD(T)": 1282.1, "ZBL": 1239.5, "Kr–C": 1225.1, "Molière": 1338.6}, {"distance_Å": 0.45, "r²SCAN": 945.2, "LDA": 937.7, "PBE0": 945.2, "ωB97M-V": 946.8, "Hartree–Fock": 957.1, "MP2": 948.4, "CCSD(T)": 949.5, "ZBL": 901.2, "Kr–C": 891.3, "Molière": 1010.8}, {"distance_Å": 0.5, "r²SCAN": 705.9, "LDA": 699.1, "PBE0": 705.9, "ωB97M-V": 707.4, "Hartree–Fock": 717.0, "MP2": 708.9, "CCSD(T)": 709.9, "ZBL": 669.5, "Kr–C": 661.4, "Molière": 777.1}, {"distance_Å": 0.6, "r²SCAN": 407.6, "LDA": 402.3, "PBE0": 407.7, "ωB97M-V": 408.7, "Hartree–Fock": 416.8, "MP2": 409.9, "CCSD(T)": 410.8, "ZBL": 388.7, "Kr–C": 382.2, "Molière": 477.1}, {"distance_Å": 0.7, "r²SCAN": 249.4, "LDA": 245.1, "PBE0": 249.5, "ωB97M-V": 250.4, "Hartree–Fock": 257.2, "MP2": 251.3, "CCSD(T)": 252.0, "ZBL": 237.7, "Kr–C": 232.3, "Molière": 303.2}, {"distance_Å": 0.8, "r²SCAN": 160.6, "LDA": 157.1, "PBE0": 160.7, "ωB97M-V": 161.4, "Hartree–Fock": 167.2, "MP2": 162.1, "CCSD(T)": 162.7, "ZBL": 151.0, "Kr–C": 146.7, "Molière": 197.3}, {"distance_Å": 0.9, "r²SCAN": 106.1, "LDA": 103.2, "PBE0": 106.2, "ωB97M-V": 106.8, "Hartree–Fock": 111.6, "MP2": 107.3, "CCSD(T)": 107.8, "ZBL": 98.87, "Kr–C": 95.45, "Molière": 130.5}, {"distance_Å": 1.0, "r²SCAN": 69.43, "LDA": 66.78, "PBE0": 69.37, "ωB97M-V": 69.84, "Hartree–Fock": 74.35, "MP2": 70.08, "CCSD(T)": 70.64, "ZBL": 66.28, "Kr–C": 63.55, "Molière": 87.46}, {"distance_Å": 1.1, "r²SCAN": 44.43, "LDA": 42.23, "PBE0": 44.35, "ωB97M-V": 44.73, "Hartree–Fock": 48.62, "MP2": 44.95, "CCSD(T)": 45.4, "ZBL": 45.33, "Kr–C": 43.08, "Molière": 59.22}, {"distance_Å": 1.2, "r²SCAN": 28.05, "LDA": 26.23, "PBE0": 27.98, "ωB97M-V": 28.31, "Hartree–Fock": 31.73, "MP2": 28.52, "CCSD(T)": 28.89, "ZBL": 31.54, "Kr–C": 29.62, "Molière": 40.43}, {"distance_Å": 1.3, "r²SCAN": 17.51, "LDA": 16.0, "PBE0": 17.47, "ωB97M-V": 17.79, "Hartree–Fock": 20.87, "MP2": 17.98, "CCSD(T)": 18.29, "ZBL": 22.29, "Kr–C": 20.6, "Molière": 27.8}, {"distance_Å": 1.4, "r²SCAN": 10.79, "LDA": 9.508, "PBE0": 10.78, "ωB97M-V": 11.1, "Hartree–Fock": 13.96, "MP2": 11.27, "CCSD(T)": 11.54, "ZBL": 15.98, "Kr–C": 14.45, "Molière": 19.23}, {"distance_Å": 1.5, "r²SCAN": 6.495, "LDA": 5.377, "PBE0": 6.519, "ωB97M-V": 6.85, "Hartree–Fock": 9.574, "MP2": 6.998, "CCSD(T)": 7.246, "ZBL": 11.6, "Kr–C": 10.21, "Molière": 13.37}, {"distance_Å": 1.6, "r²SCAN": 3.744, "LDA": 2.74, "PBE0": 3.789, "ωB97M-V": 4.122, "Hartree–Fock": 6.752, "MP2": 4.261, "CCSD(T)": 4.49, "ZBL": 8.524, "Kr–C": 7.26, "Molière": 9.334}, {"distance_Å": 1.8, "r²SCAN": 0.847, "LDA": -0.011, "PBE0": 0.899, "ωB97M-V": 1.172, "Hartree–Fock": 3.549, "MP2": 1.368, "CCSD(T)": 1.518, "ZBL": 4.755, "Kr–C": 3.722, "Molière": 4.603}, {"distance_Å": 2.0, "r²SCAN": -0.585, "LDA": -1.192, "PBE0": -0.474, "ωB97M-V": -0.231, "Hartree–Fock": 1.245, "MP2": -0.051, "CCSD(T)": 0.065, "ZBL": 2.755, "Kr–C": 1.936, "Molière": 2.299}, {"distance_Å": 2.2, "r²SCAN": -1.731, "LDA": -2.223, "PBE0": -1.613, "ωB97M-V": -1.446, "Hartree–Fock": -0.234, "MP2": -1.284, "CCSD(T)": -1.175, "ZBL": 1.648, "Kr–C": 1.019, "Molière": 1.159}], "closest_approach": {"about": "The turning point of a head-on collision with that energy in the centre-of-mass frame, by interpolating each method's energies.", "values": [{"energy_eV": 1, "distance_Å": {"r²SCAN": 1.785, "LDA": 1.705, "PBE0": 1.79, "ωB97M-V": 1.819, "Hartree–Fock": 2.024, "MP2": 1.843, "CCSD(T)": 1.861, "ZBL": 2.405, "Kr–C": 2.206, "Molière": 2.244}, "formulas'_errors_in_%_of_r²SCAN's_distance": {"ZBL": 34.7, "Kr–C": 23.6, "Molière": 25.7}, "of_the_methods_but_Hartree–Fock": {"spread_in_%_of_r²SCAN's_distance": 8.7, "against_ZBL": "all stop the atoms closer together"}}, {"energy_eV": 3, "distance_Å": {"r²SCAN": 1.638, "LDA": 1.588, "PBE0": 1.641, "ωB97M-V": 1.659, "Hartree–Fock": 1.842, "MP2": 1.669, "CCSD(T)": 1.681, "ZBL": 1.968, "Kr–C": 1.866, "Molière": 1.923}, "formulas'_errors_in_%_of_r²SCAN's_distance": {"ZBL": 20.1, "Kr–C": 13.9, "Molière": 17.4}, "of_the_methods_but_Hartree–Fock": {"spread_in_%_of_r²SCAN's_distance": 5.7, "against_ZBL": "all stop the atoms closer together"}}, {"energy_eV": 10, "distance_Å": {"r²SCAN": 1.415, "LDA": 1.391, "PBE0": 1.415, "ωB97M-V": 1.422, "Hartree–Fock": 1.488, "MP2": 1.425, "CCSD(T)": 1.431, "ZBL": 1.548, "Kr–C": 1.506, "Molière": 1.581}, "formulas'_errors_in_%_of_r²SCAN's_distance": {"ZBL": 9.3, "Kr–C": 6.4, "Molière": 11.7}, "of_the_methods_but_Hartree–Fock": {"spread_in_%_of_r²SCAN's_distance": 2.9, "against_ZBL": "all stop the atoms closer together"}}, {"energy_eV": 30, "distance_Å": {"r²SCAN": 1.185, "LDA": 1.172, "PBE0": 1.185, "ωB97M-V": 1.187, "Hartree–Fock": 1.213, "MP2": 1.189, "CCSD(T)": 1.192, "ZBL": 1.214, "Kr–C": 1.197, "Molière": 1.28}, "formulas'_errors_in_%_of_r²SCAN's_distance": {"ZBL": 2.4, "Kr–C": 0.9, "Molière": 7.9}, "of_the_methods_but_Hartree–Fock": {"spread_in_%_of_r²SCAN's_distance": 1.7, "against_ZBL": "all stop the atoms closer together"}}, {"energy_eV": 100, "distance_Å": {"r²SCAN": 0.914, "LDA": 0.907, "PBE0": 0.914, "ωB97M-V": 0.916, "Hartree–Fock": 0.927, "MP2": 0.917, "CCSD(T)": 0.918, "ZBL": 0.897, "Kr–C": 0.889, "Molière": 0.966}, "formulas'_errors_in_%_of_r²SCAN's_distance": {"ZBL": -1.8, "Kr–C": -2.8, "Molière": 5.7}, "of_the_methods_but_Hartree–Fock": {"spread_in_%_of_r²SCAN's_distance": 1.2, "against_ZBL": "all stop the atoms farther apart"}}, {"energy_eV": 300, "distance_Å": {"r²SCAN": 0.661, "LDA": 0.658, "PBE0": 0.661, "ωB97M-V": 0.662, "Hartree–Fock": 0.667, "MP2": 0.663, "CCSD(T)": 0.663, "ZBL": 0.652, "Kr–C": 0.648, "Molière": 0.702}, "formulas'_errors_in_%_of_r²SCAN's_distance": {"ZBL": -1.4, "Kr–C": -2.0, "Molière": 6.3}, "of_the_methods_but_Hartree–Fock": {"spread_in_%_of_r²SCAN's_distance": 0.8, "against_ZBL": "all stop the atoms farther apart"}}, {"energy_eV": 1000, "distance_Å": {"r²SCAN": 0.4405, "LDA": 0.4392, "PBE0": 0.4405, "ωB97M-V": 0.4408, "Hartree–Fock": 0.4425, "MP2": 0.441, "CCSD(T)": 0.4412, "ZBL": 0.4333, "Kr–C": 0.4315, "Molière": 0.452}, "formulas'_errors_in_%_of_r²SCAN's_distance": {"ZBL": -1.6, "Kr–C": -2.0, "Molière": 2.6}, "of_the_methods_but_Hartree–Fock": {"spread_in_%_of_r²SCAN's_distance": 0.5, "against_ZBL": "all stop the atoms farther apart"}}, {"energy_eV": 3000, "distance_Å": {"r²SCAN": 0.2785, "LDA": 0.2781, "PBE0": 0.2785, "ωB97M-V": 0.2785, "Hartree–Fock": 0.2789, "MP2": 0.2786, "CCSD(T)": 0.2787, "ZBL": 0.2799, "Kr–C": 0.2773, "Molière": 0.2777}, "formulas'_errors_in_%_of_r²SCAN's_distance": {"ZBL": 0.5, "Kr–C": -0.4, "Molière": -0.3}, "of_the_methods_but_Hartree–Fock": {"spread_in_%_of_r²SCAN's_distance": 0.2, "against_ZBL": "all stop the atoms closer together"}}]}, "momentum_transfer_cross_section": {"about": "The classical scattering integral of 1 − cos θ over the impact area, at that energy in the centre-of-mass frame, by our own quadrature. A calculated curve counts only where it's positive, so the pair's attraction is left out. The nuclear stopping is the energy that the moving atom loses to one at rest, integrated over the impact area, and so is that area times half its loss in a head-on collision. It's for the elements' mean masses, and leaves out electronic stopping.", "values": [{"energy_eV": 100, "area_Å²": {"r²SCAN": 3.15, "LDA": 3.1, "PBE0": 3.14, "ωB97M-V": 3.15, "Hartree–Fock": 3.23, "MP2": 3.15, "CCSD(T)": 3.16, "ZBL": 3.06, "Kr–C": 3.01, "Molière": 3.52}, "formulas'_errors_in_%_of_r²SCAN's_area": {"ZBL": -2.6, "Kr–C": -4.4, "Molière": 11.9}, "nuclear_stopping": {"C on Cs": {"energy_in_the_laboratory_eV": 109, "eV_Å²": {"r²SCAN": 52.1, "ZBL": 50.8}}, "Cs on C": {"energy_in_the_laboratory_eV": 1207, "eV_Å²": {"r²SCAN": 577.0, "ZBL": 562.0}}}}, {"energy_eV": 300, "area_Å²": {"r²SCAN": 1.75, "LDA": 1.73, "PBE0": 1.75, "ωB97M-V": 1.76, "Hartree–Fock": 1.79, "MP2": 1.76, "CCSD(T)": 1.76, "ZBL": 1.68, "Kr–C": 1.66, "Molière": 1.96}, "formulas'_errors_in_%_of_r²SCAN's_area": {"ZBL": -4.2, "Kr–C": -5.5, "Molière": 12.1}, "nuclear_stopping": {"C on Cs": {"energy_in_the_laboratory_eV": 327, "eV_Å²": {"r²SCAN": 87.2, "ZBL": 83.5}}, "Cs on C": {"energy_in_the_laboratory_eV": 3620, "eV_Å²": {"r²SCAN": 965.0, "ZBL": 924.0}}}}, {"energy_eV": 1000, "area_Å²": {"r²SCAN": 0.812, "LDA": 0.807, "PBE0": 0.812, "ωB97M-V": 0.813, "Hartree–Fock": 0.821, "MP2": 0.815, "CCSD(T)": 0.815, "ZBL": 0.781, "Kr–C": 0.775, "Molière": 0.884}, "formulas'_errors_in_%_of_r²SCAN's_area": {"ZBL": -3.8, "Kr–C": -4.6, "Molière": 8.8}, "nuclear_stopping": {"C on Cs": {"energy_in_the_laboratory_eV": 1090, "eV_Å²": {"r²SCAN": 135.0, "ZBL": 130.0}}, "Cs on C": {"energy_in_the_laboratory_eV": 12065, "eV_Å²": {"r²SCAN": 1490.0, "ZBL": 1430.0}}}}, {"energy_eV": 3000, "area_Å²": {"r²SCAN": 0.351, "LDA": 0.349, "PBE0": 0.351, "ωB97M-V": 0.351, "Hartree–Fock": 0.353, "MP2": 0.351, "CCSD(T)": 0.351, "ZBL": 0.347, "Kr–C": 0.343, "Molière": 0.361}, "formulas'_errors_in_%_of_r²SCAN's_area": {"ZBL": -1.0, "Kr–C": -2.2, "Molière": 2.9}, "nuclear_stopping": {"C on Cs": {"energy_in_the_laboratory_eV": 3271, "eV_Å²": {"r²SCAN": 174.0, "ZBL": 173.0}}, "Cs on C": {"energy_in_the_laboratory_eV": 36196, "eV_Å²": {"r²SCAN": 1930.0, "ZBL": 1910.0}}}}]}, "electronic_states": {"about": "In r²SCAN. The screening is the energy as a share of the bare nuclei's repulsion. The spin is the excess of electrons with one spin over those with the other, or 2S. Where S² is well over S(S + 1), the determinant mixes several spin states, and its spin needn't be the true ground state's. Other methods' spins are given where their lowest configuration's differs. A dipole is positive if the second atom's end is. The next configuration's energy is over the lowest's, and is given only where one that was run lies within 1 eV. It has to differ in its numbers of σ, π, δ or φ electrons, or of doubly filled orbitals.", "values": [{"distance_Å": 0.15, "screening": 0.338, "electrons": "25 σ, 28 π, 8 δ", "spin": 1, "S²": 0.75, "highest_filled_level_eV": -2.43, "dipole_D": 3.55, "starts_tried": 7}, {"distance_Å": 0.2, "screening": 0.261, "electrons": "25 σ, 28 π, 8 δ", "spin": 1, "S²": 0.75, "highest_filled_level_eV": -2.49, "dipole_D": 3.35, "starts_tried": 8}, {"distance_Å": 0.25, "screening": 0.202, "electrons": "25 σ, 28 π, 8 δ", "spin": 1, "S²": 0.75, "highest_filled_level_eV": -2.58, "dipole_D": 3.11, "starts_tried": 8}, {"distance_Å": 0.3, "screening": 0.16, "electrons": "25 σ, 28 π, 8 δ", "spin": 1, "S²": 0.75, "highest_filled_level_eV": -2.79, "dipole_D": 2.74, "starts_tried": 6}, {"distance_Å": 0.35, "screening": 0.13, "electrons": "25 σ, 28 π, 8 δ", "spin": 1, "S²": 0.75, "highest_filled_level_eV": -3.19, "dipole_D": 2.13, "starts_tried": 6}, {"distance_Å": 0.4, "screening": 0.108, "electrons": "25 σ, 28 π, 8 δ", "spin": 1, "S²": 0.75, "highest_filled_level_eV": -3.34, "dipole_D": 2.03, "starts_tried": 13}, {"distance_Å": 0.45, "screening": 0.0895, "electrons": "25 σ, 28 π, 8 δ", "spin": 1, "S²": 0.76, "highest_filled_level_eV": -2.74, "dipole_D": 2.81, "starts_tried": 14}, {"distance_Å": 0.5, "screening": 0.0743, "electrons": "25 σ, 28 π, 8 δ", "spin": 1, "S²": 0.76, "highest_filled_level_eV": -2.83, "dipole_D": 3.17, "starts_tried": 14}, {"distance_Å": 0.6, "screening": 0.0515, "electrons": "25 σ, 28 π, 8 δ", "spin": 1, "S²": 0.76, "highest_filled_level_eV": -2.43, "dipole_D": 0.36, "starts_tried": 9}, {"distance_Å": 0.7, "screening": 0.0367, "electrons": "25 σ, 28 π, 8 δ", "spin": 1, "S²": 0.75, "highest_filled_level_eV": -2.65, "dipole_D": -2.02, "starts_tried": 8}, {"distance_Å": 0.8, "screening": 0.027, "electrons": "25 σ, 28 π, 8 δ", "spin": 1, "S²": 0.75, "highest_filled_level_eV": -3.97, "dipole_D": -1.06, "starts_tried": 6}, {"distance_Å": 0.9, "screening": 0.0201, "electrons": "25 σ, 28 π, 8 δ", "spin": 1, "S²": 0.75, "highest_filled_level_eV": -4.38, "dipole_D": -0.68, "next_configuration_eV": 0.66, "starts_tried": 6}, {"distance_Å": 1.0, "screening": 0.0146, "electrons": "26 σ, 27 π, 8 δ", "spin": 1, "S²": 0.76, "highest_filled_level_eV": -4.54, "dipole_D": 2.62, "next_configuration_eV": 0.39, "starts_tried": 7}, {"distance_Å": 1.1, "screening": 0.0103, "electrons": "26 σ, 27 π, 8 δ", "spin": 1, "S²": 0.76, "highest_filled_level_eV": -4.38, "dipole_D": 3.58, "next_configuration_eV": 0.88, "starts_tried": 6}, {"distance_Å": 1.2, "screening": 0.00708, "electrons": "26 σ, 27 π, 8 δ", "spin": 1, "S²": 0.76, "highest_filled_level_eV": -4.25, "dipole_D": 4.31, "starts_tried": 7}, {"distance_Å": 1.3, "screening": 0.00479, "electrons": "26 σ, 27 π, 8 δ", "spin": 1, "S²": 0.76, "highest_filled_level_eV": -4.1, "dipole_D": 4.83, "starts_tried": 9}, {"distance_Å": 1.4, "screening": 0.00318, "electrons": "26 σ, 27 π, 8 δ", "spin": 1, "S²": 0.76, "highest_filled_level_eV": -3.91, "dipole_D": 5.12, "starts_tried": 9}, {"distance_Å": 1.5, "screening": 0.00205, "electrons": "26 σ, 27 π, 8 δ", "spin": 1, "S²": 0.76, "highest_filled_level_eV": -3.71, "dipole_D": 5.27, "starts_tried": 10}, {"distance_Å": 1.6, "screening": 0.00126, "electrons": "26 σ, 27 π, 8 δ", "spin": 1, "S²": 0.76, "highest_filled_level_eV": -3.5, "dipole_D": 5.38, "starts_tried": 11}, {"distance_Å": 1.8, "screening": 0.000321, "electrons": "26 σ, 27 π, 8 δ", "spin": 1, "S²": 0.76, "highest_filled_level_eV": -3.14, "dipole_D": 5.69, "spin_in_other_methods": {"Hartree–Fock": 3}, "next_configuration_eV": 0.56, "starts_tried": 11}, {"distance_Å": 2.0, "screening": -0.000246, "electrons": "27 σ, 26 π, 8 δ", "spin": 3, "S²": 3.76, "highest_filled_level_eV": -3.0, "dipole_D": 4.62, "next_configuration_eV": 0.25, "starts_tried": 12}, {"distance_Å": 2.2, "screening": -0.000802, "electrons": "27 σ, 26 π, 8 δ", "spin": 3, "S²": 3.76, "highest_filled_level_eV": -3.22, "dipole_D": 5.78, "starts_tried": 13}]}, "convergence_with_the_basis": [{"distance_Å": 0.3, "r²SCAN_eV": {"double_zeta": 2540.2, "triple_zeta": 2526.6, "quadruple_zeta": 2524.9}, "triple_over_quadruple_in_%": 0.1}, {"distance_Å": 0.7, "r²SCAN_eV": {"double_zeta": 254.7, "triple_zeta": 249.4, "quadruple_zeta": 248.9}, "triple_over_quadruple_in_%": 0.2}, {"distance_Å": 1.2, "r²SCAN_eV": {"double_zeta": 28.76, "triple_zeta": 28.05, "quadruple_zeta": 27.94}, "triple_over_quadruple_in_%": 0.4}, {"distance_Å": 1.6, "r²SCAN_eV": {"double_zeta": 3.927, "triple_zeta": 3.744, "quadruple_zeta": 3.71}, "triple_over_quadruple_in_%": 0.9}], "against_VASP": {"about": "How close VASP's PAW files can come. These are other runs than those above: r²SCAN without spin and with Fermi smearing of 0.3 eV, for the pair and its atoms, so that both codes treat spin and occupations alike. The values are free energies. VASP had its PBE-made files, a cubic box of 11 Å and the stated cutoff. Its error is against PySCF with all electrons, and includes those of its frozen cores, its overlapping spheres, its cutoff and its box, and that of PySCF's basis. The box's reached 3.5% in tests with Cs, at 3 eV. VASP's error is given as a percentage only where the all-electron repulsion is over 3 eV. A null is a run that didn't converge or finish, as VASP's may not where its spheres overlap far.", "values": [{"distance_Å": 0.7, "all_electrons_eV": 248.6, "VASP_eV": {"C and Cs_sv at 400 eV": 249.3, "C_h_GW and Cs_sv_GW at 900 eV": 228.8}, "error_in_%": {"C and Cs_sv at 400 eV": 0.3, "C_h_GW and Cs_sv_GW at 900 eV": -8.0}}, {"distance_Å": 0.8, "all_electrons_eV": 159.8, "VASP_eV": {"C and Cs_sv at 400 eV": 170.2, "C_h_GW and Cs_sv_GW at 900 eV": 163.4}, "error_in_%": {"C and Cs_sv at 400 eV": 6.5, "C_h_GW and Cs_sv_GW at 900 eV": 2.2}}, {"distance_Å": 0.9, "all_electrons_eV": 105.2, "VASP_eV": {"C and Cs_sv at 400 eV": 114.1, "C_h_GW and Cs_sv_GW at 900 eV": 111.5}, "error_in_%": {"C and Cs_sv at 400 eV": 8.5, "C_h_GW and Cs_sv_GW at 900 eV": 6.0}}, {"distance_Å": 1.0, "all_electrons_eV": 68.27, "VASP_eV": {"C and Cs_sv at 400 eV": 75.07, "C_h_GW and Cs_sv_GW at 900 eV": 73.22}, "error_in_%": {"C and Cs_sv at 400 eV": 10.0, "C_h_GW and Cs_sv_GW at 900 eV": 7.2}}, {"distance_Å": 1.1, "all_electrons_eV": 43.33, "VASP_eV": {"C and Cs_sv at 400 eV": 48.52, "C_h_GW and Cs_sv_GW at 900 eV": 47.59}, "error_in_%": {"C and Cs_sv at 400 eV": 12.0, "C_h_GW and Cs_sv_GW at 900 eV": 9.8}}, {"distance_Å": 1.2, "all_electrons_eV": 26.99, "VASP_eV": {"C and Cs_sv at 400 eV": 30.81, "C_h_GW and Cs_sv_GW at 900 eV": 30.54}, "error_in_%": {"C and Cs_sv at 400 eV": 14.1, "C_h_GW and Cs_sv_GW at 900 eV": 13.2}}, {"distance_Å": 1.3, "all_electrons_eV": 16.49, "VASP_eV": {"C and Cs_sv at 400 eV": 19.18, "C_h_GW and Cs_sv_GW at 900 eV": 18.9}, "error_in_%": {"C and Cs_sv at 400 eV": 16.3, "C_h_GW and Cs_sv_GW at 900 eV": 14.6}}, {"distance_Å": 1.4, "all_electrons_eV": 9.799, "VASP_eV": {"C and Cs_sv at 400 eV": 11.64, "C_h_GW and Cs_sv_GW at 900 eV": 11.08}, "error_in_%": {"C and Cs_sv at 400 eV": 18.8, "C_h_GW and Cs_sv_GW at 900 eV": 13.0}}, {"distance_Å": 1.5, "all_electrons_eV": 5.528, "VASP_eV": {"C and Cs_sv at 400 eV": 6.791, "C_h_GW and Cs_sv_GW at 900 eV": 6.084}, "error_in_%": {"C and Cs_sv at 400 eV": 22.9, "C_h_GW and Cs_sv_GW at 900 eV": 10.1}}, {"distance_Å": 1.6, "all_electrons_eV": 2.797, "VASP_eV": {"C and Cs_sv at 400 eV": 3.677, "C_h_GW and Cs_sv_GW at 900 eV": 3.028}}, {"distance_Å": 1.8, "all_electrons_eV": -0.068, "VASP_eV": {"C and Cs_sv at 400 eV": 0.391, "C_h_GW and Cs_sv_GW at 900 eV": 0.022}}, {"distance_Å": 2.0, "all_electrons_eV": -1.237, "VASP_eV": {"C and Cs_sv at 400 eV": -0.962, "C_h_GW and Cs_sv_GW at 900 eV": -1.143}}]}, "run_times": ["a free atom's levels in PySCF, in r²SCAN and then Hartree–Fock, to choose its frozen core, 2 runs (1 atoms): 2 to 6 s each on 16 vCPUs (AMD EPYC).", "all-electron runs of a free atom in PySCF: a search of its configurations in r²SCAN, and then LDA, PBE0, ωB97M-V, Hartree–Fock, MP2 and CCSD(T), 2 runs (1 atoms): 6 to 73 s each on 16 vCPUs (AMD EPYC).", "all-electron runs of the pair at each distance in PySCF: a search of its configurations in r²SCAN, and then LDA, PBE0, ωB97M-V, Hartree–Fock, MP2 and CCSD(T) (2 atoms): 1,544 s on 32 vCPUs (AMD EPYC).", "a search of the pair's configurations, in all-electron Hartree–Fock in PySCF (2 atoms): 393 s on 16 vCPUs (AMD EPYC).", "all-electron r²SCAN single points without spin in PySCF, of the pair and its atoms (2 atoms): 51 s on 16 vCPUs (AMD EPYC)."]}